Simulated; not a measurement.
{"formula": "Cu2MnSnSe4", "space_group": "I-42m", "property": "band gap and magnetic moments under pressure", "method": {"name": "r²SCAN, from cells of slightly less and more volume with the shape and atoms relaxed, at 0 K", "program": "dft", "known_error": "In our tests of r²SCAN on nine mostly stiff crystals without moments, the gap's dE/d ln V was on average 1.0 eV from the measured one and its dE/dP 7 meV per GPa, though a soft crystal's error per GPa can be many times that, and those tests say nothing of a magnet's slopes."}, "notes": ["The slopes leave out spin–orbit coupling, which can change them.", "The remaining notes are on the crystal's structure and ground state.", "r²SCAN can choose the wrong magnetic order, or give one to a crystal that really has none."], "caution": "The crystal's structure or ground state is in some doubt; see the notes after the results.", "values": {"gap_slope_with_pressure_meV_per_GPa": 30.1, "gap_slope_with_log_volume_eV": -1.82, "least_direct_gap_slope_with_log_volume_eV": -1.82, "log_moment_slope_with_log_volume": 0.11, "hydrostatic_bulk_modulus_GPa": 60.6}, "structure": {"cell": {"a": 5.764, "c": 11.408}, "sites": [["Cu", "4d", 0, 0.5, 0.25], ["Mn", "2a", 0, 0, 0], ["Sn", "2b", 0, 0, 0.5], ["Se", "8i", 0.2468, 0.2468, 0.1362]], "relaxed_in": "r²SCAN", "starting_structure": "a calculated one from the Materials Project"}, "ground_state": {"method": "r²SCAN", "program": "dft", "energy_above_hull_meV_per_atom": 12, "band_gap_eV": 0.16, "band_gap_with_spin_orbit_eV": 0.14, "magnetic_order": "antiferromagnetic"}, "notes_on_the_results": {"notes": ["With 1% less and more volume (steps of 0.01 in ln V), and the shape and atoms relaxed, in the same magnetic order, the pressure changes by +0.62 and −0.59 GPa, which is a bulk modulus of 60.6 GPa. Each 1% of volume changes a by 0.33% and c by 0.34%.", "The r²SCAN gap changes by +18 meV when squeezed and by −18 meV when stretched, so dE/d ln V is −1.82 eV and dE/dP is 30.1 meV per GPa.", "The gap stays direct, so the least direct gap has nearly the same slope.", "The integral of the spin density's size, which is 0.61 μB per atom, changes by −0.11% when squeezed and by +0.11% when stretched, so d ln m/d ln V is 0.11.", "The remaining notes are on the crystal's structure and ground state.", "The ground state's band edges weren't searched for again with spin–orbit coupling, so its gap with that may be too wide.", "Calculated moments can open a gap as narrow as this crystal's in one that is really a metal, as r²SCAN's do in TaSe₂, though a real gap may also be wider."]}, "run_times": {"this_property": ["r²SCAN relaxation in a fixed cell, 7 runs (16 atoms, 120 k-points, spin-polarised): from 32 s (1 step) to 68 s (4 steps) on 16 vCPUs (AMD EPYC), summing to 6.1 min.", "r²SCAN single point with band energies, 3 runs (16 atoms, 120 k-points, spin-polarised): from 76 s to 84 s (both of those: bands at 140 k-points) on 16 vCPUs (AMD EPYC), summing to 4.0 min.", "Together these used 2.7 vCPU-hours."]}}